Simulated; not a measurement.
{"formula": "ScCr6P4", "space_group": "P-6m2", "property": "magnetic ground state among collinear orders", "method": {"name": "r²SCAN", "program": "dft", "known_error": "On metals of V to Ni other than oxides and halides in our tests, it told rightly whether a magnet has a net moment or is an antiferromagnet in 82 of 96, made strong magnets' net moments 14% too large on average, and gave moments to 13 of 22 that have no magnetic order. Its competing phases and elements may have used any of our builds. Put on one zero, their energies agreed within 0.13 meV per atom in nine of ten, but about one magnetic run in fifty ended in another state."}, "notes": ["The moments are spins alone, and a site's is that within a sphere whose radius is about 0.4 of its atom's shortest bond.", "A label such as Cr1 counts that element's sites, in the structure's order.", "r²SCAN puts the magnetic metals Cr, Fe and Co too low in energy beside many of their compounds, so one that has been made can seem unstable, most of all where that element is among its competing phases.", "Plain r²SCAN's moments in the antiferromagnetic metals that we tested were about right where the measured ones are large, but 1 to 2 μB too high where those are about 2 μB or less. Plain r²SCAN also gives moments, small or large, to many metals that have no magnetic order.", "r²SCAN's large moments on Cr made several metals' volumes over 5% too large in our tests."], "caution": "Some of these results are doubtful; see the notes after them.", "structure": {"cell": {"a": 7.053, "c": 3.536}, "sites": [["Sc", "1a", 0, 0, 0], ["Cr", "3j", 0.5388, 0.4612, 0], ["Cr", "3k", 0.2061, 0.7939, 0.5], ["P", "1c", "1/3", "2/3", 0], ["P", "3k", 0.8251, 0.1749, 0.5]], "relaxed_in": "r²SCAN", "starting_structure": "a guess, made by putting other elements into a structure that a learned potential had relaxed, and scaling its cell"}, "values": {"magnetic_order": "antiferromagnetic", "kind_of_order_is_decided_in_this_method": true, "net_moment_μB_per_formula_unit": 0.0, "site_moments_μB": {"Cr1": [2.79, -2.79, 2.6, -2.6], "Cr2": [2.28, -2.28, 2.08, -2.08], "P1": [0.04, -0.04], "P2": [0.06, -0.06, 0.0]}, "list_of_orders": [{"order": "the ground state's order (spins opposed in none of the Cr2–Cr2 pairs at 2.69 Å, 2/3 of the Cr1–Cr1 pairs at 2.71 Å and all of the Cr1–Cr2 pairs at 2.82 Å)", "energy_meV_per_magnetic_atom": -92}, {"order": "spins opposed in none of the Cr2–Cr2 pairs at 2.69 Å, none of the Cr1–Cr1 pairs at 2.71 Å and all of the Cr1–Cr2 pairs at 2.82 Å", "energy_meV_per_magnetic_atom": -41}, {"order": "spins opposed in none of the Cr2–Cr2 pairs at 2.69 Å, 2/3 of the Cr1–Cr1 pairs at 2.71 Å and none of the Cr1–Cr2 pairs at 2.82 Å (1.0 to 2.5 μB on Cr)", "energy_meV_per_magnetic_atom": -35}, {"order": "parallel spins (1.6 to 2.1 μB on Cr)", "energy_meV_per_magnetic_atom": 0}]}, "ground_state": {"method": "r²SCAN", "program": "dft", "energy_above_hull_meV_per_atom": 21}, "notes_on_the_results": {"notes": ["By their coarse meshes of k-points, the list's energies can be several meV off.", "Spins are opposed in 2/3 of the Cr1–Cr1 pairs at 2.71 Å and in all of the Cr1–Cr2 pairs at 2.82 Å.", "This is the lowest state found from 34 collinear starts. The list's distances and energies, per Cr, are from rougher runs with fewer k-points, on one structure close to the final one. With the two compared states relaxed and with the full k-points, this state lies 56 meV per Cr below parallel spins. The list leaves out further states, from −26 up.", "By our own fit to the orders' energies, the couplings compete. So a non-collinear order, which this search leaves out, is likely to be lower.", "In its magnetic order, a distortion strains the crystal by up to 0.4% and shifts atoms by up to 0.08 Å, which is averaged out in the structure that is given."]}}